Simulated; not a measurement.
{"title": "On ScF₃(100) at its fivefold site, one Sc atom takes 2 CO", "sort": "ligand addition", "process": "A model of a step in thermal atomic layer etching. Materials and reagents are varied systematically, so this pair needn't be a known or workable etch.", "surface": "ScF₃(100) at its fivefold site. The reacting atom is one of the top Sc atoms, chosen for its low coordination. It starts with 5 F as neighbours, of which no F is terminal.", "notation": "Each energy is that of its equation's right side less the left, so it's negative where energy is released. What isn't in square brackets is a gas.", "series": [{"series": "On fluorides and fluorinated surfaces, a metal atom takes 2 CO", "what_changes": "the surface", "here": "ScF₃(100) at its fivefold site"}, {"series": "On ScF₃(100) at its fivefold site, one Sc atom takes 2 of a neutral base", "what_changes": "the ligand", "here": "CO"}, {"series": "On ScF₃(100) at its fivefold site, one Sc atom takes one CO after another", "what_changes": "their number", "here": 2}], "method": {"slab": "The slab was cut from the crystal, at r²SCAN+rVV10's lattice, as a stoichiometric and nonpolar one whose ending the learned potential PET-MAD chose. Both its sides were relaxed in r²SCAN+rVV10 before its lowest atoms were held. For this record DFT relaxed all but the 35 held atoms of the slab's 120 (Sc₃₀F₉₀), in a periodic cell of 12.72 by 12.72 Å at 90° (1.62 nm²) that is 32.5 Å high.", "dft": "Plane-wave PAW DFT in our DFT code, with a cutoff of 570 eV (around which the plane waves fade out), the Γ point alone, Gaussian smearing of 0.02 eV and a dipole correction. Each gas is one molecule in a box, at the same cutoff. Structures were converged on r²SCAN+rVV10's own forces, to 0.03 eV/Å unless a doubt says otherwise, by our optimiser, in which a learned potential only chooses the next point. Each energy is then a single point with a search for lower electronic states, magnetic ones included. The values in HSE06-D3(BJ), rev-vdW-DF2, RPBE and ωB97M-V are such single points on r²SCAN+rVV10's structures, and not those methods' own minima or saddles. RPBE has no dispersion term, so can put a state that dispersion binds, as it does a large adsorbed molecule, far too high.", "search": "Each changed surface was searched with the potential PET-MAD-S 1.6, learned from r²SCAN without spin, with D3(BJ) added, in 144 to 528 relaxations from random starts, short hot dynamics, ligands placed anew and hops of anions. Only forms in which every ligand is whole and bonded to the reacting atom, and no other metal atom has moved by over 1.6 Å, were counted. Those counts include a deeper search, from new starts and with more moves of anions, for the surface with 2 CO on its Sc atom and the surface without its Sc atom and 3 F. The vacancy was also searched without the limit on moves. More starts were then made from these states' forms and their relatives' (with other ligands, or more or fewer, on this slab or a like one), and most were first relaxed and ranked with a second learned potential. Such a start led DFT to the given form of [the surface without its Sc atom and 3 F] and [the surface without its Sc atom and 3 F, with its other metal atoms free to change sites]. This record's counts and times leave out that ranking, and the starts that weren't kept. Molecules' shapes and spins were searched with the learned potential OrbMol-v2. DFT relaxed the lowest one or few of each, and its own lowest is given. A lower form may exist.", "crystal": "The bulk crystal is ScF₃ in the space group Pm-3m, relaxed in r²SCAN+rVV10, with a 5×5×5 mesh of k-points."}, "known_errors": ["This sort of step hasn't been checked against measurements on surfaces.", "A search with twice the effort and another seed led DFT to a form of one of the changed surfaces over 0.1 eV lower in 11 of 46 repeated cases (by up to 1.33 eV). Those repeats were made without any deeper search. On halides, slabs with 1.5 to 2.1 times the atoms changed 12 cases' energies by 0.076 eV on average (2.1% of their mean size), and by at most 0.22. VASP, on the same structures and where it found the same total moments, changed 26 cases' energies by 0.035 eV on average (1.3% of their mean size), and by at most 0.18. A finer k-mesh changed 24 cases' energies by 0.007 eV on average (0.2% of their mean size), and by at most 0.08.", "With two or more ligands on the atom, one search alone can miss a far lower form. ", "Molecules and crystals passed our check of the changes between like cases, against measured or tabulated enthalpies, which include the vibrations that these energies lack. r²SCAN+rVV10's mean errors, with their shares of the enthalpies' mean size, were 0.17 eV (5%) for 19 sublimations of halides, 0.10 eV (9%) for 13 gaseous dimers and adducts, 0.31 eV (33%) for 9 gas reactions that each exchange two to four F for Cl (half of it from InF₃ alone) and 0.33 eV (35%) for 4 reactions that form gaseous acetylacetonates. In the first two groups its values mostly lie above the enthalpies. On r²SCAN+rVV10's structures the four shares were 4, 8, 50 and 52% in HSE06-D3(BJ); 11, 10, 39 and 46% in rev-vdW-DF2; 43, 42, 41 and 53% in RPBE; 4, 5, 35 and 24% in ωB97M-V.", "Energies are electronic ones, extrapolated to no smearing, with no zero-point, thermal or entropy terms and no spin–orbit coupling. They hold for this slab and coverage, and the slab's size wasn't varied for this case.", "These are differences between minima. No barrier was calculated, nor any decomposition of the ligands, and each gas is the one written molecule, though some would condense or form larger ones."], "doubts": ["Some of these results are doubtful; see the notes after them."], "values": [{"quantity": "energy to take up the last ligand", "definition": "[the surface with 1 CO on its Sc atom] + CO → [the surface with 2 CO on its Sc atom]", "eV": {"r²SCAN+rVV10": 0.38, "HSE06-D3(BJ)": 0.63, "rev-vdW-DF2": 0.59, "RPBE": 1.45, "ωB97M-V": 0.49}, "agreement": "The 4 methods with dispersion agree on the sign, and span 0.25 eV, or 66% of r²SCAN+rVV10's value. RPBE, without dispersion, has the same sign as r²SCAN+rVV10."}, {"quantity": "energy for the atom to leave with its ligands", "definition": "[the surface with 2 CO on its Sc atom] → [the surface without its Sc atom and 3 F] + ScF₃(CO)₂", "eV": {"r²SCAN+rVV10": 4.22, "HSE06-D3(BJ)": 4.49, "rev-vdW-DF2": 3.76, "RPBE": 2.69, "ωB97M-V": 4.25}, "agreement": "The 4 methods with dispersion agree on the sign, and span 0.73 eV, or 17% of r²SCAN+rVV10's value. RPBE, without dispersion, has the same sign as r²SCAN+rVV10."}, {"quantity": "energy for the atom to leave as its plain halide", "definition": "[the starting surface] → [the surface without its Sc atom and 3 F] + ScF₃", "eV": {"r²SCAN+rVV10": 5.04, "HSE06-D3(BJ)": 5.53, "rev-vdW-DF2": 4.78, "RPBE": 4.57, "ωB97M-V": 5.09}, "agreement": "The 4 methods with dispersion agree on the sign, and span 0.75 eV, or 15% of r²SCAN+rVV10's value. RPBE, without dispersion, has the same sign as r²SCAN+rVV10."}, {"quantity": "energy of the whole removal from this site", "definition": "[the starting surface] + 2 CO → [the surface without its Sc atom and 3 F] + ScF₃(CO)₂", "eV": {"r²SCAN+rVV10": 3.91, "HSE06-D3(BJ)": 4.48, "rev-vdW-DF2": 3.75, "RPBE": 3.83, "ωB97M-V": 4.07}, "agreement": "The 4 methods with dispersion agree on the sign, and span 0.73 eV, or 19% of r²SCAN+rVV10's value. RPBE, without dispersion, has the same sign as r²SCAN+rVV10."}, {"quantity": "energy of the vacancy's healing", "definition": "[the surface without its Sc atom and 3 F] → [the surface without its Sc atom and 3 F, with its other metal atoms free to change sites]", "eV": {"r²SCAN+rVV10": -0.47, "HSE06-D3(BJ)": -0.46, "rev-vdW-DF2": -0.44, "ωB97M-V": -0.5}}, {"quantity": "energy of the whole removal from the bulk crystal", "definition": "[one Sc atom's share of the bulk crystal] + 2 CO → ScF₃(CO)₂", "eV": {"r²SCAN+rVV10": 2.63, "HSE06-D3(BJ)": 2.65, "rev-vdW-DF2": 2.24, "RPBE": 1.74, "ωB97M-V": 2.77}, "agreement": "The 4 methods with dispersion agree on the sign, and span 0.53 eV, or 20% of r²SCAN+rVV10's value. RPBE, without dispersion, has the same sign as r²SCAN+rVV10."}], "notes": ["In the search for the surface with 2 CO on its Sc atom, the learned potential met a form 1.16 eV below its own lowest, in which a ligand was no longer bonded to the reacting atom, and which DFT didn't calculate. That form was passed over, so the state may be metastable.", "With 2 CO, 1 CO lies under the surface, and no way there was calculated. So that state's energy isn't that of binding on top.", "In r²SCAN+rVV10 the last CO's uptake costs energy. Only forms that hold it on this Sc atom were counted, so that state may be a forced one, whose energy includes the cost of opening the site, or a lower form was missed.", "The energies of leaving and removal are to the vacancy at the atom's own site. Adding the energy of healing gives them once its neighbours have moved. The healed form includes a wider rearrangement of the slab."], "states": {"about": "All of these are r²SCAN+rVV10's, unless a key names another method. An atom's number is its place in the cell, and a bonded neighbour is any atom within about 1.3 times the sum of the covalent radii. A slab's gap and edges are those of the whole thin slab at its k-points, surface states and underside included, so they aren't the material's own. Where a molecule has no bound empty level, its LUMO is a state of its box. The dipole is the whole cell's, and is positive where its positive end is on top. Numbers differ from state to state. Positions are those of the reacting atom, its ligands and their bonded neighbours, or of the atoms around a vacancy, with the vacuum along +z.", "each": [{"state": "the starting surface", "formula": "Sc₃₀F₉₀", "bonded_neighbours_Å": {"Sc23": "F70 1.92, F97 1.98, F98 1.99, F99 1.99, F92 1.99"}, "bonds_that_tie_it_to_the_surface_Å": {"Sc23": [1.92, 1.98, 1.99, 1.99, 1.99]}, "bader_charges_e": {"Sc23": 2.27}, "gap_eV": {"r²SCAN+rVV10": 5.96, "HSE06-D3(BJ)": 7.66}, "band_edges_from_the_vacuum_eV": {"r²SCAN+rVV10": {"highest_filled": -10.08, "lowest_empty": -4.12}, "HSE06-D3(BJ)": {"highest_filled": -11.18, "lowest_empty": -3.52}}, "dipole_e_Å": 0.01, "positions_Å": "Sc23 8.91 1.27 15.91; F70 8.82 1.41 13.99; F92 10.78 0.63 16.08; F97 9.55 3.12 16.28; F98 7.06 1.87 16.30; F99 8.31 -0.61 16.11"}, {"state": "the surface with 1 CO on its Sc atom", "formula": "Sc₃₀COF₉₀", "other_starts_relaxed_by_dft_lie_higher_by_eV": [0.09, 0.13, 0.26], "bonded_neighbours_Å": {"Sc23": "F70 1.95, F97 2.00, F98 2.00, F99 2.00, F92 2.00, C121 2.53"}, "bonds_that_tie_it_to_the_surface_Å": {"Sc23": [1.95, 2.0, 2.0, 2.0, 2.0]}, "ligands'_bonds_to_metal_atoms_Å": ["CO: C121–Sc23 2.53"], "rise_from_its_starting_place_Å": 0.0, "bader_charges_e": {"Sc23": 2.26, "C121": 1.18, "sum over the ligands": 0.05}, "gap_eV": {"r²SCAN+rVV10": 5.96, "HSE06-D3(BJ)": 7.66}, "dipole_e_Å": 0.25}, {"state": "the surface with 2 CO on its Sc atom", "formula": "Sc₃₀C₂O₂F₉₀", "other_starts_relaxed_by_dft_lie_higher_by_eV": [0.03, 0.08], "bonded_neighbours_Å": {"Sc23": "F70 1.99, F98 2.00, F99 2.00, F97 2.03, F92 2.04, C121 2.54, C123 2.55"}, "bonds_that_tie_it_to_the_surface_Å": {"Sc23": [1.99, 2.0, 2.0, 2.03, 2.04]}, "ligands'_bonds_to_metal_atoms_Å": ["CO: C121–Sc23 2.54", "CO: C123–Sc23 2.55"], "rise_from_its_starting_place_Å": -0.05, "bader_charges_e": {"Sc23": 2.26, "C121": 1.19, "C123": 1.21, "sum over the ligands": 0.05}, "gap_eV": {"r²SCAN+rVV10": 5.92, "HSE06-D3(BJ)": 7.61}, "band_edges_from_the_vacuum_eV": {"r²SCAN+rVV10": {"highest_filled": -9.92, "lowest_empty": -4.0}, "HSE06-D3(BJ)": {"highest_filled": -11.03, "lowest_empty": -3.42}}, "dipole_e_Å": 0.14, "positions_Å": "Sc23 8.98 1.29 15.86; F70 8.46 1.26 13.94; F92 10.82 0.54 16.32; F97 9.50 3.19 16.38; F98 7.09 1.88 16.19; F99 8.39 -0.62 15.91; C121 8.78 0.97 18.37; O122 8.68 0.82 19.47; C123 10.88 2.24 14.44; O124 11.84 2.71 14.10"}, {"state": "CO", "formula": "CO", "bader_charges_e": {"C1": 1.21}}, {"state": "the surface without its Sc atom and 3 F", "formula": "Sc₂₉F₈₇", "other_starts_relaxed_by_dft_lie_higher_by_eV": [0.4, 0.5, 0.62, 0.79], "bonded_neighbours_Å": {"Sc13": "F39 1.91, F69 2.00, F68 2.00, F70 2.00, F61 2.01", "Sc25": "F100 1.99, F109 2.03, F77 2.04, F90 2.04, F99 2.08, F101 2.21", "Sc23": "F97 2.00, F108 2.01, F95 2.02, F71 2.03, F92 2.11, F96 2.16", "Sc24": "F74 1.98, F98 2.00, F94 2.00, F108 2.13, F97 2.13, F99 2.14", "Sc28": "F86 2.00, F105 2.01, F106 2.03, F89 2.04, F109 2.11, F100 2.14", "F95": "Sc23 2.02, Sc22 2.11", "F90": "Sc25 2.04, Sc29 2.09"}, "gap_eV": {"r²SCAN+rVV10": 5.6, "HSE06-D3(BJ)": 7.32}, "dipole_e_Å": 0.18, "positions_Å": "Sc13 8.92 1.25 11.89; Sc23 7.74 -3.77 15.88; Sc24 6.18 -6.68 15.83; Sc25 3.96 2.60 15.89; Sc28 1.01 4.07 15.81; F90 2.55 1.25 15.30; F95 9.05 -5.18 15.27"}, {"state": "ScF₃(CO)₂", "formula": "ScC₂O₂F₃", "bonded_neighbours_Å": {"Sc1": "F3 1.86, F4 1.86, F2 1.86, C7 2.51, C5 2.51"}, "bader_charges_e": {"Sc1": 2.12, "F2": -0.73, "F3": -0.73, "F4": -0.73, "C5": 1.19, "C7": 1.19}, "homo_lumo_gap_eV": {"r²SCAN+rVV10": 5.72, "HSE06-D3(BJ)": 7.37}, "positions_Å": "Sc1 8.37 9.00 9.00; F2 9.11 7.88 7.70; F3 6.54 8.92 9.35; F4 9.45 10.18 9.94; C5 7.96 10.76 7.25; O6 7.78 11.54 6.47; C7 8.77 7.24 10.74; O8 8.95 6.45 11.52"}, {"state": "ScF₃", "formula": "ScF₃", "bonded_neighbours_Å": {"Sc1": "F3 1.84, F4 1.84, F2 1.84"}, "bader_charges_e": {"Sc1": 2.16, "F4": -0.72}}, {"state": "the surface without its Sc atom and 3 F, with its other metal atoms free to change sites", "formula": "Sc₂₉F₈₇", "other_starts_relaxed_by_dft_lie_higher_by_eV": [0.77, 0.79, 0.99, 1.0, 1.0, 1.1, 1.26], "bonded_neighbours_Å": {"Sc29": "F69 1.92, F96 1.96, F97 2.02, F91 2.02, F95 2.12", "F95": "Sc22 2.11, Sc29 2.12", "F69": "Sc29 1.92, Sc13 2.10", "F97": "Sc29 2.02, Sc23 2.17", "F96": "Sc29 1.96, Sc25 2.12", "F91": "Sc29 2.02, Sc26 2.12", "Sc26": "F81 1.95, F103 2.03, F104 2.04, F98 2.08, F109 2.09, F91 2.12", "Sc21": "F63 1.96, F105 2.04, F93 2.07, F107 2.10, F108 2.10, F92 2.10"}, "gap_eV": {"r²SCAN+rVV10": 5.53, "HSE06-D3(BJ)": 7.13}, "dipole_e_Å": 1.14}]}, "notes_on_the_results": {"doubts": ["In the surface without its Sc atom and 3 F, 3 atoms that lay over 6 Å from the site have moved by over 0.9 Å, so its energy includes a wider rearrangement, and may depend on the cell.", "Against the bulk crystal the vacancy costs 1.28 eV in r²SCAN+rVV10 but 1.83 in HSE06-D3(BJ), so its form may be peculiar to the former."]}, "run_times": ["r²SCAN+rVV10 relaxation in our DFT code, with the learned potential PET-MAD choosing the steps, 23 runs (116 to 124 atoms): 44 to 584 s each on 16 vCPUs (AMD EPYC, AMD EPYC 9755, Intel Xeon).", "r²SCAN+rVV10 single point in our DFT code, with a search for lower electronic states, 23 runs (116 to 124 atoms): 87 to 331 s each on 16 vCPUs (AMD EPYC, AMD EPYC 9755, Intel Xeon).", "search for low forms with the learned potential PET-MAD and D3(BJ), 5 runs (116 to 124 atoms): 1,251 to 3,878 s each on 16 vCPUs (AMD EPYC, Intel Xeon).", "search for low forms with the learned potential PET-MAD and D3(BJ), 3 runs (116 to 120 atoms): 1,536 to 3,007 s each on 32 vCPUs (AMD EPYC).", "rev-vdW-DF2 single point in our DFT code, with a search for lower electronic states, 5 runs (116 to 124 atoms): 55 to 162 s each on 16 vCPUs (AMD EPYC, AMD EPYC 9755, Intel Xeon).", "RPBE single point in our DFT code, with a search for lower electronic states, 5 runs (116 to 124 atoms): 38 to 96 s each on 16 vCPUs (AMD EPYC, AMD EPYC 9755, Intel Xeon).", "HSE06-D3(BJ) single point in our DFT code, with a search for lower electronic states, 4 runs (116 to 124 atoms): 18 to 25 s each on one H100.", "ωB97M-V single point in our DFT code, with a search for lower electronic states (120 atoms): 54 s on one H200.", "HSE06-D3(BJ) single point in our DFT code, with a search for lower electronic states (122 atoms): 814 s on 16 vCPUs (Intel Xeon).", "ωB97M-V single point in our DFT code, with a search for lower electronic states (122 atoms): 3,316 s on 16 vCPUs (AMD EPYC).", "ωB97M-V single point in our DFT code, with a search for lower electronic states, 3 runs (116 to 124 atoms): 52 to 71 s each on one H100.", "search for a molecule's low forms with the learned potential OrbMol-v2, 3 runs (3 to 8 atoms): 7 to 15 s each on 8 vCPUs (AMD EPYC, Intel Xeon).", "r²SCAN+rVV10 relaxation of a molecule in our DFT code, with the learned potential OrbMol-v2 choosing the steps, 3 runs (2 to 8 atoms): 11 to 40 s each on 16 vCPUs (AMD EPYC, Intel Xeon).", "r²SCAN+rVV10 single point of a molecule in our DFT code, with a search for lower electronic states, 3 runs (2 to 8 atoms): 36 to 151 s each on 8 vCPUs (AMD EPYC, Intel Xeon).", "rev-vdW-DF2 single point of a molecule in our DFT code, with a search for lower electronic states, 3 runs (2 to 8 atoms): 18 to 86 s each on 8 vCPUs (AMD EPYC, Intel Xeon).", "RPBE single point of a molecule in our DFT code, with a search for lower electronic states, 3 runs (2 to 8 atoms): 9 to 45 s each on 8 vCPUs (AMD EPYC, Intel Xeon).", "HSE06-D3(BJ) single point of a molecule in our DFT code, with a search for lower electronic states, 2 runs (2 to 4 atoms): 18 to 24 s each on 8 vCPUs (AMD EPYC).", "ωB97M-V single point of a molecule in our DFT code, with a search for lower electronic states, 2 runs (2 to 4 atoms): 60 to 92 s each on 8 vCPUs (AMD EPYC).", "HSE06-D3(BJ) single point of a molecule in our DFT code, with a search for lower electronic states (8 atoms): 111 s on 16 vCPUs (Intel Xeon).", "ωB97M-V single point of a molecule in our DFT code, with a search for lower electronic states (8 atoms): 131 s on 16 vCPUs (AMD EPYC).", "r²SCAN+rVV10 single point of the bulk crystal in our DFT code, with a search for lower electronic states (4 atoms): 5 s on 16 vCPUs (AMD EPYC).", "rev-vdW-DF2 single point of the bulk crystal in our DFT code, with a search for lower electronic states (4 atoms): 4 s on 16 vCPUs (AMD EPYC).", "RPBE single point of the bulk crystal in our DFT code, with a search for lower electronic states (4 atoms): 5 s on 16 vCPUs (AMD EPYC).", "HSE06-D3(BJ) single point of the bulk crystal in our DFT code, with a search for lower electronic states (4 atoms): 13 s on one H200.", "ωB97M-V single point of the bulk crystal in our DFT code, with a search for lower electronic states (4 atoms): 16 s on one H200."]}